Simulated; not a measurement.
{"formula": "Ta2Si2O8(SO4)", "space_group": "Cc", "property": "band gap under pressure", "method": {"name": "r²SCAN, from cells of slightly less and more volume with the shape and atoms relaxed, at 0 K", "program": "dft", "known_error": "In our tests of r²SCAN on nine mostly stiff crystals without moments, the gap's dE/d ln V was on average 1.0 eV from the measured one and its dE/dP 7 meV per GPa, though a soft crystal's error per GPa can be many times that."}, "notes": ["The slopes leave out spin–orbit coupling, which can change them.", "The remaining notes are on the crystal's structure and ground state.", "In a wide-gap oxide of Ti, V, Nb, Ta, Mo or W, the gap in r²SCAN is typically 0 to 15% below the measured edge of absorption, by our tests.", "With spin–orbit coupling a gap in r²SCAN is usually too narrow, so it needn't be nearer the real one than the gap without."], "values": {"gap_slope_with_pressure_meV_per_GPa": 26.2, "gap_slope_with_log_volume_eV": -1.63, "least_direct_gap_slope_with_log_volume_eV": -1.59, "hydrostatic_bulk_modulus_GPa": 62.1}, "structure": {"cell": {"a": 15.295, "b": 8.789, "c": 9.108, "beta": 125.2}, "sites": [["Ta", "4a", 0, 0.2338, 0], ["Ta", "4a", 0.2235, 0.2521, 0.661], ["Si", "4a", 0.1112, 0.0331, 0.8299], ["Si", "4a", 0.2488, 0.3907, 0.3332], ["S", "4a", 0.4671, 0.1056, 0.8317], ["O", "4a", 0.0338, 0.1404, 0.8558], ["O", "4a", 0.0303, 0.0684, 0.1513], ["O", "4a", 0.0641, 0.3307, 0.4928], ["O", "4a", 0.137, 0.326, 0.1612], ["O", "4a", 0.1807, 0.0779, 0.4996], ["O", "4a", 0.183, 0.139, 0.795], ["O", "4a", 0.2527, 0.3625, 0.5123], ["O", "4a", 0.2539, 0.4286, 0.8042], ["O", "4a", 0.3489, 0.3037, 0.3547], ["O", "4a", 0.3766, 0.1807, 0.8228], ["O", "4a", 0.4591, 0.0581, 0.3514], ["O", "4a", 0.4605, 0.1338, 0.6683]], "relaxed_in": "r²SCAN", "starting_structure": "a calculated one from the Materials Project"}, "ground_state": {"method": "r²SCAN", "program": "dft", "energy_above_hull_meV_per_atom": 0, "band_gap_eV": 4.41, "band_gap_with_spin_orbit_eV": 4.31, "magnetic_order": "none"}, "notes_on_the_results": {"notes": ["With 2% less and more volume (steps of 0.02 in ln V), and the shape and atoms relaxed, the pressure changes by +1.06 and −1.42 GPa, which is a bulk modulus of 62.1 GPa. Each 1% of volume changes a by −0.03%, b by 0.02% and c by 0.55%, and the angles too.", "The r²SCAN gap changes by +32 meV when squeezed and by −33 meV when stretched, so dE/d ln V is −1.63 eV and dE/dP is 26.2 meV per GPa.", "The least direct gap changes by +29 meV when squeezed and by −34 meV when stretched, so its dE/d ln V is −1.59 eV and its dE/dP is 25.6 meV per GPa."]}, "run_times": {"this_property": ["r²SCAN relaxation in a fixed cell, 7 runs (34 atoms, 72 k-points): from 25 s (2 steps) to 77 s (6 steps) on 16 vCPUs (AMD EPYC), summing to 7.2 min.", "r²SCAN single point with band energies, 3 runs (34 atoms, 3×3×3 k-mesh, bands at 37 k-points): 21 to 31 s each on 16 vCPUs (AMD EPYC), summing to 74 s.", "Together these used 2.2 vCPU-hours."]}}